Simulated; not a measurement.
{"fragment": "Co(Me-amd)2", "formula": "CoC8H18N4", "covered_by": "H*, 16 in the cell, or 10.2 a nm²", "abbreviations": {"Me-amd": "N,N'-dimethylacetamidinate, C4H9N2"}, "face": "CoSi(100)", "about": "Part of a network of reactions for the thermal atomic layer deposition of CoSi on itself. The slab was cut from the crystal at rev-vdW-DF2's lattice (a = 4.419 Å), and is 7.5 Å thick, with its lowest 50% of atoms held and Co and Si outermost. In rev-vdW-DF2 it had the lowest surface energy, by only 1 to 3%, of 29 endings of 6 low-index faces that aren't polar, each in its smallest cell, at chemical potentials midway between those of the film's equilibria with its two neighbouring solids. In rev-vdW-DF2's tests of this slab with Cl, CO and an adatom, a finer k-mesh than the energies' moved an energy of adsorption by up to 0.008 eV (0.5%), a wider cell (where the site was the same) by 0.005 eV (0.3%), and more held layers by 0.01 eV (0.7%), where the percentages are of those energies' mean size. The clean slab has no moment in rev-vdW-DF2, but r²SCAN+rVV10 has a magnetic state that is 20 meV an atom lower, which isn't used.", "method": "Plane-wave PAW DFT in our DFT code. rev-vdW-DF2 made the structures and vibrations, from starts that learned potentials proposed, and r²SCAN+rVV10, optB88-vdW and RPBE are single points on those structures. optB88-vdW is close kin to rev-vdW-DF2, so their agreement shows little. RPBE has no dispersion, so it binds large fragments too weakly, to the slab and to each other. A star marks what is adsorbed. Energies are electronic, with no zero-point energy unless they say so. PET-MAD ran with D3 dispersion. The slab is Co64Si64, with its lowest 64 atoms held, in a cell of 1.56 nm² by 25 Å, with a dipole correction. Its k-mesh is 2×2 shifted for structures and 2×2 shifted for energies, which are extrapolated from a Gaussian smearing of 0.2 eV. Each energy had a search for lower electronic states. rev-vdW-DF2's also tested for a magnet, and the other methods have spin only where it found one. In a bond or a structure the slab's atoms are marked (s) and the layer's (l), and z is from the slab's highest atom under the layer alone. Atoms count as bonded within 1.22 times the sum of their covalent radii plus 0.1 Å, and hollows of different stacking aren't told apart. Wavenumbers are with the slab held still, so by the reduced mass the stretch of a bond to one of its atoms is too low, by up to about half where that atom is much the lighter. The layer is held still too, so the stretch of a heavy atom's bond to one of its light atoms can be several times too low. The layer's copies are spectators, and whatever the equation names is added to them. Every structure has that same count, which stay whole on the slab but are arranged anew, and its energy is taken against the layer alone, as its own search arranged it, which needn't be the lowest way. What is added can squeeze the spectators into the rest of a small cell, which can cost more than on a wide face at this coverage. Only a metal atom that is added, bare or in a complex, may bond to spectators, and not if one of its ligands is their like. Any other bond to one counts as another species, and so as another step. Whether such a layer would form, or last at a process's temperature, isn't tested here.", "the_layer_alone_in_rev-vdW-DF2": {"copies_by_their_bonds": {"H to 1 Co": 8, "H to 1 Co and 1 Si": 8}}, "known_errors": ["Against 9 binding energies of H, O and small molecules on Ru, Rh and Ir, derived from measurements, the mean absolute error was 0.33 eV (29% of the mean size) in rev-vdW-DF2, 0.49 (43%) in r²SCAN+rVV10, 0.33 (29%) in optB88-vdW and 0.29 (25%) in RPBE. In rev-vdW-DF2, all of them were too strong. RPBE's error is mostly that of NH₃ and two alkanes, which it binds too weakly or not at all. In rev-vdW-DF2, 7 differences between them of over 0.2 eV (0.61 on average) were 25% off, and 100% had the right sign. So rev-vdW-DF2 missed our pass mark (0.2 eV and 25%, with differences under 50% off and 85% right in sign). Trends between faces are barely tested. No measured case had a halogen, a precursor or a large ligand, or was on Mo or a compound.", "In all 26 whole reactions that were checked against tabulated enthalpies (of metal halides, carbonyls and RuO₄), all four methods put the way from the gaseous precursor to the film too far uphill, by a mean 1.6 to 1.9 eV a molecule (47% to 57% of the mean size). Their spread doesn't show this error, and how it's shared among the steps is unknown.", "That check is of clean faces. Among spectators only two values were checked, water's binding among O on Ru and CO's barrier to burning among O on Rh (with 0.44 of a layer, against the measured 0.5), and the mean absolute error was 0.18 eV (20% of the mean size) in rev-vdW-DF2, 0.33 (37%) in r²SCAN+rVV10, 0.18 (21%) in optB88-vdW and 0.27 (30%) in RPBE. These are too few for a pass.", "A lower arrangement may exist. A fragment that is no step's reactant has seldom had such a start.", "Of 161 random states and tops on covered faces, a search twice as long from another seed found one lower by over 0.1 eV for 29 (18%), by 1.12 eV at most, and only a higher one for 25. It found one for 1 of the 2 that had none.", "In 14 random cases with no spin in the narrower cells, VASP's r²SCAN+rVV10 gave the saddles' heights over their two ends within 0.008 eV of this program's on average (1.0% of their mean size), and 0.04 eV at worst."], "search": "The learned potential PET-MAD relaxed 56 starts, and then 32 changes to the lowest. The starts brought the free molecule down onto the layer or into a hole in it, or took its poses from the clean face, so a lower form may lie behind a barrier. One more had DFT's state on the clean face, held while the spectators settled. Some were set aside, as two spectators came within bonding distance (3 starts). Another learned potential relaxed the lowest again. DFT relaxed 7 of the proposed structures. The given state is from one that was taken from the path of a step.", "reaction": "Co(Me-amd)2(g) → Co(Me-amd)2*", "its_energy_eV": {"clean": {"rev-vdW-DF2": -4.86, "r²SCAN+rVV10": -4.98, "optB88-vdW": -4.9, "RPBE": -2.43}}, "entrance": "PET-MAD pressed the molecule through the layer onto the slab and lifted it off in several ways, and DFT relaxed only the highest point of the lowest one or two, with the height of its centre held and springs that keep its bonds from stretching far, which can raise it. A point whose layer then moved by over 0.8 Å is passed over, so the easiest way in may be lower. It lay 3.2 Å from the slab, and at -1.09 eV against the free molecule in rev-vdW-DF2. So no clear barrier over the gas was seen, but the potential may hide one further in. The layer moved by up to 0.8 Å in that relaxation, so a point further in may lie higher.", "in_rev-vdW-DF2": {"bonded": "Co to 2 Co and 2 Si; N to 1 Co (×2); N to 1 Si", "bonded_on_the_clean_face": "Co to 3 Co and 2 Si; N to 1 Co (×2); N to 1 Si", "bonds_to_the_slab_Å": {"Co1–Si(s)": [2.17, 2.21], "Co1–Co(s)": [2.46, 2.69], "N6–Co(s)": [1.99], "N21–Si(s)": [1.87], "N27–Co(s)": [1.95]}, "own_bonds_Å": {"C2–N6": 1.46, "N6–C7": 1.35, "C7–C8": 1.51, "Co1–N12": 1.9, "C7–N12": 1.33, "N12–C13": 1.46, "C17–N21": 1.46, "N21–C22": 1.34, "C22–C23": 1.5, "Co1–N27": 1.96, "C22–N27": 1.38, "N27–C28": 1.48}, "bader_charge_e": -0.98, "bader_charges_e": {"Co1": 0.08, "C2": 0.32, "N6": -1.07, "C7": 0.99, "C8": 0.01, "N12": -1.12, "C13": 0.33, "C17": 0.33, "N21": -1.36, "C22": 0.91, "C23": 0.03, "N27": -1.04, "C28": 0.31}, "work_function_eV": {"the_layer_alone": 4.95, "with_it": 3.41}, "to_the_nearest_spectators_Å": ["H5–H(l) 2.04", "H15–H(l) 2.09", "H14–H(l) 2.17"]}, "notes": ["Each method takes the free molecule at its own lowest spin, with 1 unpaired electron in rev-vdW-DF2, but 3 in r²SCAN+rVV10. On the surface they all began from rev-vdW-DF2's spin, so one that favours another may bind it too weakly, by up to several tenths of an eV."], "notes_on_the_results": {"doubts": ["Co(Me-amd)2* on the clean face has a moment, but r²SCAN+rVV10 would make the whole slab a magnet. So that method ran without spin, and its energy includes rev-vdW-DF2's change with spin, of -0.06 eV."]}, "run_times": ["a search for a fragment's layers with the learned potential PET-MAD (165 atoms): 6,448 s on 16 vCPUs (Intel Xeon).", "anneals by molecular dynamics, and relaxations with a learned potential, and not DFT (144 atoms): 47 s on one shared H100.", "relaxations with a learned potential, and not DFT, 2 runs (144 to 175 atoms): 1 to 3 s each on one shared H100.", "rev-vdW-DF2 relaxation of a slab in our DFT code, 11 runs (144 to 175 atoms): 123 to 1,707 s each on 16 vCPUs (AMD EPYC, Intel Xeon).", "rev-vdW-DF2 single point on a slab in our DFT code, with a search for lower electronic states, 8 runs (144 to 175 atoms): 66 to 3,950 s each on 16 vCPUs (AMD EPYC, Intel Xeon).", "a search for a fragment's poses with the learned potential PET-MAD (159 atoms): 3,220 s on 16 vCPUs (AMD EPYC).", "a search for a fragment's poses among spectators with the learned potential PET-MAD (175 atoms): 2,080 s on 16 vCPUs (AMD EPYC).", "a search for spectators' places around a held fragment with the learned potential PET-MAD (175 atoms): 241 s on 16 vCPUs (Intel Xeon).", "r²SCAN+rVV10 single point on a slab in our DFT code, with a search for lower electronic states, 4 runs (144 to 175 atoms): 244 to 461 s each on 16 vCPUs (AMD EPYC, Intel Xeon).", "optB88-vdW single point on a slab in our DFT code, with a search for lower electronic states, 4 runs (144 to 175 atoms): 48 to 1,251 s each on 16 vCPUs (AMD EPYC, Intel Xeon).", "RPBE single point on a slab in our DFT code, with a search for lower electronic states, 4 runs (144 to 175 atoms): 40 to 1,112 s each on 16 vCPUs (AMD EPYC, Intel Xeon).", "rev-vdW-DF2 force constants of an adsorbate by finite differences in our DFT code, 6 runs (175 atoms): 1,277 to 2,030 s each on 16 vCPUs (AMD EPYC, Intel Xeon).", "rev-vdW-DF2 relaxation with a molecule's height held in our DFT code, with the learned potential PET-MAD choosing the steps (175 atoms): 1,980 s on 16 vCPUs (AMD EPYC)."]}